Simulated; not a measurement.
{"formula": "Ca6HfS8", "space_group": "Fm-3m", "property": "lattice thermal conductivity", "of": {"temperature_K": 600}, "method": {"name": "the phonons' Boltzmann equation with three-phonon, four-phonon and isotope scattering, and wave-like tunnelling between branches, on forces from r²SCAN", "program": "The DFT code, phono3py 4.13 and FourPhonon 1.3, with our own scripts for the force constants", "known_error": "In our test of r²SCAN near 300 K on 44 crystals that are bonded in three dimensions, it lay typically 13% above single crystals' measured values and 50% above polycrystals', and one in ten was off by a factor of 2."}, "notes": ["The crystal is taken as perfectly ordered, and any mixing of its elements on one kind of site, as in a solid solution, would usually lower the conductivity, and greatly if their masses differ widely.", "The conductivity is a mean over directions, for the perfect lattice as it is at 0 K, whether or not that survives to this temperature.", "The force constants were fitted to the forces in 42 randomly displaced supercells, with Born charges found by perturbation theory with r²SCAN.", "The strongest bonds set the cubic forces' share, which says little of a loosely held atom.", "The carriers' medians are weighted by the heat that each mode carries, and that of the free path needn't be the product of the other two. These medians follow whichever modes still carry the heat, so more scattering can raise them.", "Branches are counted from the lowest at each wavevector.", "The phonons' mesh has 729 wavevectors, and a listed mode's share of the heat is that of all its equivalent wavevectors together. The modes nearest Γ also stand for the longer waves that the mesh misses, so their shares, and those of the lowest frequencies, depend on the mesh.", "Tunnelling between branches is in the conductivity, and is left out of the shares of the heat and of the medians.", "An element's sites are numbered in the order in which the structure lists them.", "Wavevectors q are in the reciprocal axes of the conventional cell.", "The values leave out spin–orbit coupling.", "The remaining notes are on the crystal's structure and ground state.", "The gap in r²SCAN is typically 20 to 30% too narrow, by our tests."], "values": {"conductivity_W_per_m_K": 2.8, "isotopically_pure_conductivity_W_per_m_K": 2.8, "conductivity_in_100_nm_grains_W_per_m_K": 2.1, "frequency_below_which_heat_is_carried_in_100_nm_grains_cm-1": {"50%": 89, "90%": 202}, "percent_of_heat_by_the_lowest_three_branches_in_100_nm_grains": 48, "lattice_thermal_diffusivity_mm2_per_s": 1.6, "isochoric_heat_capacity_MJ_per_m3_K": 1.69, "heat_carriers": {"median_free_path_nm": 13, "median_speed_km_per_s": 2.7, "median_lifetime_ps": 4.9, "percent_of_heat_capacity_that_carries_half_the_heat": 1.3}, "frequency_below_which_heat_is_carried_cm-1": {"50%": 59, "90%": 180}, "percent_of_heat_by_frequency_cm-1": {"0 to 25": 13, "25 to 50": 28, "50 to 75": 18, "75 to 100": 7, "100 to 125": 8, "125 to 150": 10, "150 to 175": 5, "175 to 200": 4, "200 to 225": 3, "over 225": 4}, "percent_of_heat_by_branch": {"1": 25, "2": 17, "3": 19, "4": 3, "5": 5, "6": 2, "7 to 45": 29}, "modes_that_carry_the_most_heat": [{"branch": 3, "at": "q = (1/9, 1/9, 1/9)", "equivalent_wavevectors": 8, "frequency_cm-1": 31, "speed_km_per_s": 5.4, "lifetime_ps": 34, "percent_of_heat": 9.6}, {"branch": 1, "at": "q = (2/9, 2/9, 0)", "equivalent_wavevectors": 12, "frequency_cm-1": 29, "speed_km_per_s": 3.1, "lifetime_ps": 49, "percent_of_heat": 5.4}, {"branch": 2, "at": "q = (2/9, 0, 0)", "equivalent_wavevectors": 6, "frequency_cm-1": 21, "speed_km_per_s": 3.1, "lifetime_ps": 80, "percent_of_heat": 5.2}, {"branch": 1, "at": "q = (2/9, 0, 0)", "equivalent_wavevectors": 6, "frequency_cm-1": 21, "speed_km_per_s": 3.1, "lifetime_ps": 80, "percent_of_heat": 5.2}, {"branch": 1, "at": "q = (4/9, 2/9, 0)", "equivalent_wavevectors": 24, "frequency_cm-1": 45, "speed_km_per_s": 2.8, "lifetime_ps": 17, "percent_of_heat": 2.5}, {"branch": 1, "at": "q = (1/3, 1/9, 1/9)", "equivalent_wavevectors": 24, "frequency_cm-1": 35, "speed_km_per_s": 3.0, "lifetime_ps": 12, "percent_of_heat": 2.2}, {"branch": 3, "at": "q = (2/9, 2/9, 0)", "equivalent_wavevectors": 12, "frequency_cm-1": 51, "speed_km_per_s": 4.8, "lifetime_ps": 7.6, "percent_of_heat": 1.9}, {"branch": 2, "at": "q = (1/3, 1/9, 1/9)", "equivalent_wavevectors": 24, "frequency_cm-1": 37, "speed_km_per_s": 3.2, "lifetime_ps": 8.2, "percent_of_heat": 1.8}], "heat_capacity_weighted_anharmonic_linewidth_percent_of_frequency": 2.4, "cubic_forces_at_classical_thermal_displacements_percent_of_harmonic": 25, "four_phonon_percent_of_heat_carrying_phonons_scattering": 11, "tunnelling_percent_of_conductivity": 15}, "structure": {"cell": {"a": 11.3}, "sites": [["Ca", "24d", 0, 0.25, 0.25], ["Hf", "4a", 0, 0, 0], ["S", "8c", 0.25, 0.25, 0.25], ["S", "24e", 0.2283, 0, 0]], "relaxed_in": "r²SCAN", "starting_structure": "a calculated one, made by putting other elements into a structure from the Materials Project or the Crystallography Open Database and relaxing it with the learned potential PET-OMat"}, "ground_state": {"method": "r²SCAN", "program": "dft", "energy_above_hull_meV_per_atom": 0, "magnetic_order": "none"}, "notes_on_the_results": {"notes": ["The conductivity would be 13% higher without four-phonon scattering, and unchanged in the relaxation-time approximation.", "Our own correction for the longest sound waves, which phono3py's mesh samples poorly, gives 10% of the conductivity.", "The grains' walls are taken to scatter every phonon. The conductivity in grains includes 0.42 W/(m K) of tunnelling, which was calculated again with the walls' scattering added to the modes' widths.", "Tunnelling isn't calculated again for the mean values without four-phonon scattering and with one isotope of each element, but is held at 0.42 W/(m K).", "By the fitted force constants, the lowest optical mode at Γ is 95 cm⁻¹, with 56% of its kinetic energy on Hf, 30% on Ca and 14% on S; and the lowest mode of the waves that double the cell, at L, is 64 cm⁻¹, moving the atoms mostly across the wavevector, with 65% of its kinetic energy on Hf, 23% on S (21% on S2) and 12% on Ca. A mode can be low because its atoms are heavy, so these shares needn't show which atom is held most loosely.", "A separate calculation of its harmonic spectrum, by frozen waves, found no imaginary mode at its own wavevectors."]}, "run_times": {"this_property": ["Drawing of randomly displaced supercells: 1 s on 4 vCPUs (AMD EPYC).", "r²SCAN single point, 6 runs (45 atoms, 4 k-points): 17 to 20 s each on 4 vCPUs (AMD EPYC), summing to 1.8 min.", "r²SCAN single point, 40 runs: from 8 s (45 atoms, 2×2×2 k-mesh) to 36 s (75 atoms, 12 k-points) on 16 vCPUs (AMD EPYC), summing to 11 min.", "r²SCAN DFPT permittivity and Born charges with their ground state (15 atoms, 4×4×4 k-mesh, further k-points of its own for the field's response): 13 s on 16 vCPUs (AMD EPYC).", "phono3py and FourPhonon, phonon Boltzmann transport with three-phonon scattering and randomly sampled four-phonon processes, after a fit of force constants to given forces (15 atoms, 729 three-phonon q-points): 2.2 min on 16 vCPUs (AMD EPYC).", "Together these used 3.6 vCPU-hours."]}}